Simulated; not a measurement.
{"material": "amorphous SiO₂/largely crystalline HfO₂ with an oxide layer of 75% Mg and 25% La", "family": "dipole layers between amorphous silica and largely crystalline hafnia", "design": {"dopant": "La", "codopant": "Mg", "share": 75}, "added_cations_1e14_per_cm2": {"La": 1.81, "Mg": 5.44}, "method": "Learned potentials made this structure. NEP89 quenched the two films, and PET-MAD relaxed them, and then, with every mass set to 25 u, melted the middle of the stack at 5000 K, held it at 3200 K for 4.5 ps, cooled it to 1400 K in 9 ps and then to 100 K, and relaxed it. r²SCAN at 500 eV (PAW, Γ point, dipole correction) then relaxed it for up to 12 steps, towards 0.12 eV/Å. Atoms tagged 0 stayed where the potentials put them, and those tagged 2 moved as one body. The undoped stacks' and crystalline oxides' values were calculated beforehand in the DFT code, with the same PAW files. A threshold shift is the vacuum step of a blank, which is the same stack with a layer of HfO₂, less this stack's.", "check_against_measurements": "This method missed its check: for six elements, differences between mean shifts were 0.32 V off, where 0.25 was allowed and predicting no change gives 0.44. That supports a large change's direction, and not its size. The other quantities are unchecked.", "limits": "There is no silicon channel, gate metal or fixed charge, and the layer was put at the interface by hand. The potentials have no explicit long-range electrostatics. PET-MAD's energies favour large dipoles more than r²SCAN's do, so it probably exaggerates differences between layers. The slab's free faces can set its gap. The melt's height is fixed by an assumed volume for each oxide, which the added thickness mostly repeats.", "note": "This is one small glass. Its step scatters from glass to glass by 0.6 to 1.2 V, depending on the layer, so only the mean of many is a prediction. A state's shares are as the DFT code divides it among the atoms, and another division would give other shares.", "zero_of_the_shifts": "The blank only adds HfO₂ to HfO₂, which should shift nothing, yet its vacuum step lies 0.26 ± 0.05 V from that of the stack with no layer, for an unknown cause. So the zero of these shifts is unsure by about that much, and those from the blank were mostly more negative than the measured ones.", "threshold_shift_of_all_cells_V": {"mean": -0.414, "standard_error": 0.083, "cells": 127, "mean_from_the_stack_with_no_layer": -0.152}, "r2SCAN": {"vacuum_step_hafnia_less_silica_eV": -1.69, "slab_gap_eV": 3.882, "highest_filled_state_shares": {"Si": 0.04, "O": 0.95, "Hf": 0.0, "Mg": 0.01, "La": 0.0}, "lowest_empty_state_shares": {"Si": 0.0, "O": 0.39, "Hf": 0.59, "Mg": 0.0, "La": 0.02}, "threshold_shift_V": -0.712, "largest_force_left_eV_per_angstrom": 0.108, "dopants": {"La": {"effective_coordination_number": 4.15, "oxygen_bond_angstrom": 2.365, "share_of_its_oxygens_on_Si": 0.33, "share_of_its_oxygens_on_Hf": 0.78}, "Mg": {"effective_coordination_number": 4.2, "oxygen_bond_angstrom": 1.991, "share_of_its_oxygens_on_Si": 0.74, "share_of_its_oxygens_on_Hf": 0.58}}, "Si_O_Si_bridges": 39, "oxygens_on_one_Si": 18, "O_O_bonds": 0}, "structure_from_the_learned_potentials": {"cell_angstrom": [10.5, 10.5, 28.0], "elements": "Si O O O O O Si Si Si O O Si O O O O Si O Si O O Si Si O O O Si O O Si O O Si Si O Si O Si O O Si Si Si O O O O O Si O O O O O O O O O Si O O O Si O Si O Si O O O Si O Hf Hf Hf O O O O O O O O O O O O Hf Hf Hf O O Hf Hf Hf O Hf Hf O Hf Hf O O O O O Hf O O O Hf Hf O Hf O O O Hf O Hf O O O O O O O O Hf O O O O O O Hf Hf Hf O Hf O O O O Mg O Mg Mg O Mg Mg O O La O O O La O Mg O", "tags": "11100010111010010101100000010100011110001100100101010010101101101001010122221122211221111112112221212121112211112111221221111222221221212221112211111111111111111", "positions_angstrom": [[9.536, 6.722, 10.751], [9.07, 5.574, 9.676], [5.041, 0.698, 10.066], [1.648, 9.165, 5.455], [3.771, 7.743, 5.077], [7.476, 1.032, 5.718], [10.012, 9.758, 13.957], [8.667, 5.42, 8.131], [5.975, 8.554, 13.88], [1.013, 5.911, 14.266], [5.574, 3.115, 11.068], [5.131, 8.196, 5.864], [9.766, 10.069, 12.348], [7.151, 5.95, 8.011], [3.136, 3.356, 7.02], [5.671, 7.096, 11.037], [9.757, 3.975, 6.108], [10.415, 5.816, 11.717], [4.71, 3.02, 6.992], [3.112, 2.3, 10.661], [1.843, 4.113, 9.381], [0.182, 9.459, 6.071], [2.316, 7.725, 5.773], [6.136, 0.165, 7.74], [9.752, 8.157, 5.733], [8.655, 4.036, 7.297], [6.038, 0.501, 6.18], [10.402, 8.104, 10.441], [9.465, 2.635, 5.303], [1.772, 3.338, 10.881], [4.958, 1.707, 6.054], [1.26, 6.576, 5.354], [10.224, 6.617, 5.918], [4.135, 7.657, 11.158], [8.022, 2.978, 12.221], [4.676, 2.272, 10.029], [10.361, 9.336, 17.407], [5.891, 5.716, 7.022], [1.317, 1.88, 8.322], [0.708, 3.971, 6.826], [6.476, 0.196, 9.353], [6.413, 2.912, 12.444], [0.189, 0.71, 8.48], [9.818, 6.382, 7.49], [6.748, 9.105, 12.562], [0.458, 9.828, 7.647], [9.933, 0.17, 5.355], [7.608, 1.156, 9.881], [9.016, 1.282, 6.071], [0.271, 2.782, 11.178], [6.062, 6.858, 5.848], [10.359, 0.283, 10.003], [9.345, 1.273, 7.692], [4.539, 5.926, 7.914], [3.406, 7.505, 9.723], [2.402, 7.455, 7.383], [6.005, 6.956, 13.901], [9.585, 5.311, 5.18], [0.246, 9.568, 11.089], [2.119, 4.144, 12.292], [4.741, 8.423, 7.435], [4.284, 9.16, 11.599], [10.003, 6.513, 14.534], [5.104, 2.772, 8.536], [6.845, 8.219, 11.163], [5.697, 9.625, 5.357], [1.774, 3.389, 7.891], [8.174, 7.338, 11.349], [5.662, 4.224, 6.422], [5.322, 1.078, 16.043], [3.788, 7.325, 8.19], [6.802, 9.167, 9.864], [4.512, 4.496, 22.483], [8.012, 9.748, 22.502], [6.262, 1.831, 21.387], [8.012, 0.716, 21.109], [9.214, 3.759, 17.247], [1.717, 9.724, 11.613], [6.263, 8.454, 22.871], [4.513, 3.243, 20.899], [8.015, 8.498, 20.916], [10.491, 3.098, 14.381], [4.706, 7.295, 16.482], [6.26, 5.643, 22.916], [6.258, 0.397, 22.923], [2.692, 4.526, 18.852], [6.704, 9.231, 15.203], [1.881, 3.843, 14.622], [4.934, 9.212, 16.329], [6.336, 6.178, 17.341], [7.451, 7.74, 17.682], [4.512, 0.715, 21.101], [9.235, 2.336, 15.844], [3.071, 5.668, 17.045], [4.511, 9.75, 22.498], [1.011, 0.717, 21.102], [1.012, 4.497, 22.489], [8.107, 2.956, 18.669], [4.514, 8.495, 20.915], [1.275, 10.391, 16.501], [8.01, 4.495, 22.487], [1.636, 4.139, 16.652], [2.762, 0.4, 22.919], [4.54, 3.194, 17.241], [7.399, 2.596, 15.179], [3.321, 2.464, 14.52], [2.763, 7.086, 21.396], [9.758, 3.204, 22.862], [9.923, 2.292, 19.329], [1.881, 7.147, 17.39], [4.768, 4.041, 19.057], [10.444, 7.357, 17.64], [9.765, 8.456, 22.872], [4.598, 1.177, 17.951], [9.689, 7.079, 19.332], [0.704, 1.685, 16.918], [8.012, 5.971, 21.103], [9.761, 1.834, 21.391], [8.189, 1.309, 17.496], [9.763, 7.087, 21.397], [2.764, 5.644, 22.916], [3.2, 10.224, 16.992], [6.038, 2.094, 19.199], [9.883, 8.123, 14.098], [2.836, 1.854, 19.037], [2.763, 3.204, 22.854], [1.007, 3.244, 20.905], [9.763, 0.399, 22.923], [2.762, 1.833, 21.385], [8.011, 3.244, 20.902], [5.826, 4.172, 13.388], [9.762, 5.644, 22.917], [1.013, 5.968, 21.103], [6.74, 4.625, 18.695], [1.012, 8.494, 20.915], [5.254, 3.044, 15.225], [1.012, 9.751, 22.498], [6.262, 7.086, 21.395], [6.261, 3.202, 22.856], [1.254, 3.045, 18.493], [4.635, 5.928, 18.408], [6.276, 4.88, 15.882], [4.513, 5.969, 21.098], [2.762, 8.456, 22.869], [4.515, 5.764, 13.512], [3.405, 6.718, 12.251], [9.045, 1.707, 10.968], [7.143, 5.404, 14.237], [5.836, 1.639, 13.324], [7.024, 0.664, 14.721], [1.644, 6.08, 12.388], [3.578, 5.045, 15.102], [5.65, 9.956, 18.107], [8.001, 9.66, 18.604], [4.477, 9.195, 14.258], [9.619, 6.493, 16.106], [9.061, 0.301, 14.787], [3.425, 0.307, 12.673], [1.035, 10.107, 14.552], [9.727, 4.058, 12.634], [8.942, 5.536, 13.818]]}, "structure_after_r2SCAN": {"cell_angstrom": [10.5, 10.5, 28.0], "elements": "Si O O O O O Si Si Si O O Si O O O O Si O Si O O Si Si O O O Si O O Si O O Si Si O Si O Si O O Si Si Si O O O O O Si O O O O O O O O O Si O O O Si O Si O Si O O O Si O Hf Hf Hf O O O O O O O O O O O O Hf Hf Hf O O Hf Hf Hf O Hf Hf O Hf Hf O O O O O Hf O O O Hf Hf O Hf O O O Hf O Hf O O O O O O O O Hf O O O O O O Hf Hf Hf O Hf O O O O Mg O Mg Mg O Mg Mg O O La O O O La O Mg O", "tags": "11100010111010010101100000010100011110001100100101010010101101101001010122221122211221111112112221212121112211112111221221111222221221212221112211111111111111111", "positions_angstrom": [[9.703, 6.711, 10.664], [9.125, 5.534, 9.661], [5.101, 0.674, 10.079], [1.648, 9.165, 5.455], [3.771, 7.743, 5.077], [7.476, 1.032, 5.718], [10.223, 9.615, 13.946], [8.667, 5.42, 8.131], [6.199, 8.458, 13.803], [1.197, 5.801, 14.162], [5.643, 3.091, 11.043], [5.131, 8.196, 5.864], [9.983, 9.903, 12.348], [7.151, 5.95, 8.011], [3.136, 3.356, 7.02], [5.848, 7.041, 10.906], [9.757, 3.975, 6.108], [10.636, 5.807, 11.578], [4.71, 3.02, 6.992], [3.177, 2.264, 10.607], [1.904, 4.116, 9.364], [0.182, 9.459, 6.071], [2.316, 7.725, 5.773], [6.136, 0.165, 7.74], [9.752, 8.157, 5.733], [8.655, 4.036, 7.297], [6.038, 0.501, 6.18], [10.57, 8.094, 10.33], [9.465, 2.635, 5.303], [1.863, 3.305, 10.833], [4.958, 1.707, 6.054], [1.26, 6.576, 5.354], [10.224, 6.617, 5.918], [4.309, 7.568, 11.103], [8.159, 2.952, 12.122], [4.737, 2.25, 10.016], [10.482, 9.227, 17.445], [5.891, 5.716, 7.022], [1.317, 1.88, 8.322], [0.708, 3.971, 6.826], [6.53, 0.186, 9.334], [6.559, 2.854, 12.363], [0.189, 0.71, 8.48], [9.818, 6.382, 7.49], [6.928, 9.055, 12.486], [0.458, 9.828, 7.647], [9.933, 0.17, 5.355], [7.634, 1.183, 9.844], [9.016, 1.282, 6.071], [0.359, 2.757, 11.104], [6.062, 6.858, 5.848], [10.368, 0.268, 10.0], [9.345, 1.273, 7.692], [4.539, 5.926, 7.914], [3.453, 7.461, 9.736], [2.402, 7.455, 7.383], [6.246, 6.863, 13.797], [9.585, 5.311, 5.18], [0.401, 9.539, 11.021], [2.239, 4.08, 12.24], [4.741, 8.423, 7.435], [4.484, 9.072, 11.53], [10.178, 6.362, 14.432], [5.104, 2.772, 8.536], [7.0, 8.186, 11.073], [5.697, 9.625, 5.357], [1.774, 3.389, 7.891], [8.359, 7.359, 11.263], [5.662, 4.224, 6.422], [5.534, 0.942, 15.922], [3.788, 7.325, 8.19], [6.921, 9.164, 9.795], [4.923, 4.322, 22.346], [8.423, 9.575, 22.364], [6.672, 1.658, 21.249], [8.423, 0.543, 20.971], [9.459, 3.649, 17.097], [1.894, 9.791, 11.438], [6.674, 8.28, 22.733], [4.924, 3.069, 20.761], [8.426, 8.324, 20.778], [10.713, 3.009, 14.274], [4.989, 7.23, 16.394], [6.67, 5.47, 22.778], [6.669, 0.224, 22.785], [2.979, 4.456, 18.741], [6.912, 9.126, 15.132], [2.084, 3.775, 14.544], [5.064, 9.148, 16.19], [6.629, 6.115, 17.24], [8.009, 7.51, 17.679], [4.923, 0.542, 20.964], [9.47, 2.218, 15.716], [3.237, 5.672, 16.95], [4.922, 9.576, 22.36], [1.422, 0.543, 20.964], [1.422, 4.324, 22.351], [8.421, 2.882, 18.554], [4.925, 8.322, 20.777], [1.463, 10.185, 16.521], [8.421, 4.322, 22.349], [1.881, 4.036, 16.58], [3.172, 0.226, 22.782], [4.861, 3.05, 17.161], [7.624, 2.475, 15.076], [3.564, 2.426, 14.416], [3.174, 6.912, 21.258], [10.169, 3.03, 22.724], [10.266, 2.196, 19.193], [1.914, 7.08, 17.1], [5.019, 3.979, 18.937], [10.419, 7.197, 17.5], [10.176, 8.283, 22.734], [4.913, 1.062, 17.876], [10.203, 6.563, 19.23], [0.998, 1.523, 16.833], [8.423, 5.798, 20.966], [10.172, 1.661, 21.253], [8.484, 1.225, 17.387], [10.174, 6.913, 21.259], [3.174, 5.471, 22.779], [3.408, 10.128, 16.961], [6.43, 1.902, 19.076], [10.063, 7.994, 14.12], [3.202, 1.768, 18.949], [3.174, 3.031, 22.716], [1.418, 3.07, 20.767], [10.174, 0.226, 22.785], [3.173, 1.659, 21.247], [8.422, 3.07, 20.764], [6.008, 4.09, 13.35], [10.172, 5.471, 22.779], [1.424, 5.795, 20.965], [6.998, 4.544, 18.597], [1.423, 8.321, 20.777], [5.48, 2.929, 15.152], [1.423, 9.577, 22.36], [6.673, 6.913, 21.257], [6.671, 3.028, 22.718], [1.572, 2.926, 18.377], [4.891, 5.86, 18.279], [6.52, 4.803, 15.82], [4.924, 5.795, 20.96], [3.173, 8.283, 22.731], [4.724, 5.695, 13.489], [3.62, 6.628, 12.216], [9.117, 1.73, 10.863], [7.368, 5.301, 14.154], [6.035, 1.548, 13.218], [7.236, 0.551, 14.598], [1.842, 6.024, 12.307], [3.743, 5.027, 15.046], [5.927, 9.796, 17.941], [8.213, 9.663, 18.476], [4.688, 9.089, 14.141], [9.741, 6.182, 15.967], [9.264, 0.181, 14.735], [3.643, 0.258, 12.547], [1.234, 9.948, 14.565], [9.918, 4.0, 12.509], [9.131, 5.454, 13.611]]}, "run_times": ["melt and quench of 2 cells with the learned potential PET-MAD, 64 runs (161 atoms): 1,964 to 5,217 s each on 4 vCPUs (AMD EPYC, Intel Xeon).", "r²SCAN relaxation, 127 runs (161 atoms): 102 to 968 s each on 16 vCPUs (AMD EPYC, Intel Xeon).", "HSE06 single point, 4 runs (161 atoms): 380 to 702 s each on 16 vCPUs (AMD EPYC, Intel Xeon)."]}